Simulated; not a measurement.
{"formula": "MoGaGe", "space_group": "P3_212", "property": "relaxed structure and formation energy", "method": {"name": "r²SCAN", "program": "dft", "known_error": "On alloys and other crystals with few anions or none in our tests, it missed measured formation enthalpies by 0.05 eV per atom and volumes by 1.5% on average. Its competing phases and elements may have used any of our builds. Put on one zero, their energies agreed within 0.13 meV per atom in nine of ten, but about one magnetic run in fifty ended in another state."}, "notes": ["A learned potential took the relaxation's first steps, and DFT finished it. No distortion of lower symmetry was looked for, except any that an order of spins or orbitals brings, so the crystal may be unstable against one.", "The hull is built from a list of measured and predicted phases of these elements, in the same method. Most of those were relaxed by a learned potential and then loosely by DFT, which in a few left the potential's cell as it was.", "In our tests the cohesive energies of 22 transition metals missed by 0.4 eV per atom on average, and a compound carries its elements' errors in proportion.", "The states at the Fermi level are averaged over about 0.1 eV.", "The formation energy is relative to bcc Mo, α-Ga and diamond Ge.", "Our list of phases has no other structure of this formula, so none was compared."], "structure": {"cell": {"a": 4.842, "c": 6.659}, "sites": [["Mo", "3a", 0.1621, 0.8379, "2/3"], ["Ga", "3a", 0.4973, 0.5027, "2/3"], ["Ge", "3a", 0.8277, 0.1723, "2/3"]], "relaxed_in": "r²SCAN", "before_relaxation": {"source": "a calculated one, made by putting other elements into a structure from the Materials Project or the Crystallography Open Database and relaxing it with the learned potential PET-OMat", "space_group": "P3_212", "cell": {"a": 4.906, "c": 6.662}, "sites": [["Mo", "3a", 0.1629, 0.8371, "2/3"], ["Ga", "3a", 0.4971, 0.5029, "2/3"], ["Ge", "3a", 0.8301, 0.1699, "2/3"]]}}, "values": {"formation_energy_eV_per_atom": -0.144, "energy_above_hull_meV_per_atom": 20, "cohesive_energy_eV_per_atom": 4.26, "band_gap_eV": 0.0, "states_at_fermi_level_per_eV_per_atom": 0.62, "unenhanced_sommerfeld_coefficient_mJ_per_K2_per_mol_of_atoms": 1.46, "density_g_per_cm3": 8.78, "volume_Å3_per_atom": 15.02, "magnetic_order": "none", "dimensions_of_bonding": 3, "is_polar": false, "nearest_neighbours_Å": {"Ga–Ge": 2.62, "Mo–Ge": 2.63}, "neighbours": {"Mo": "5 Ge (2 at 2.63, 2 at 2.79 and 1 at 2.80 Å), 5 Ga (2 at 2.63, 2 at 2.79 and 1 at 2.81 Å) and 4 Mo (2 at 3.24 and 2 at 3.33 Å)", "Ga": "5 Ge (2 at 2.62, 1 at 2.77 and 2 at 2.81 Å) and 5 Mo (2 at 2.63, 2 at 2.79 and 1 at 2.81 Å)", "Ge": "5 Ga (2 at 2.62, 1 at 2.77 and 2 at 2.81 Å) and 5 Mo (2 at 2.63, 2 at 2.79 and 1 at 2.80 Å)"}, "shortest_distances_of_other_pairs_Å": {"Ge–Ge": 3.22, "Ga–Ga": 3.26}, "lowest_mixture_of_other_formulas": [{"formula": "MoGa2", "space_group": "Cmcm", "share_of_atoms": 0.5, "formation_energy_eV_per_atom": -0.184, "structure_is_from": "Alexandria"}, {"formula": "MoGe2", "space_group": "Pnma", "share_of_atoms": 0.5, "formation_energy_eV_per_atom": -0.144, "structure_is_from": "the Materials Project"}], "energy_above_that_mixture_meV_per_atom": 20}, "notes_on_the_results": {"notes": ["The relaxed crystal is itself among the listed phases, one built by analogy with a form of MoAlGe.", "No lower state came from starting with parallel or opposed spins."]}, "run_times": {"relaxation_and_ground_state": ["r²SCAN single point, 13 runs: from 12 s (9 atoms, 294 k-points, light settings) to 2.1 min (18 atoms, 192 k-points, spin-polarised, light settings) on 4 vCPUs, summing to 6.9 min.", "r²SCAN relaxation (9 atoms, 294 k-points, 6 steps): 23 s on 4 vCPUs (Intel Xeon 6975P-C).", "r²SCAN single point with band energies (9 atoms, 384 k-points, bands at 185 k-points): 19 s on 4 vCPUs (AMD EPYC 9R45).", "Together these used 30 vCPU-minutes."]}}